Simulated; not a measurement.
{"material": "amorphous Al₆₂Y₂₁Hf₁₇ oxide", "nominal_atomic_percent": {"Al": 23.98, "Hf": 6.58, "O": 61.32, "Y": 8.12}, "how_its_cells_were_made": "The learned potential PET-MAD-S 1.6 cooled 6 melts of about 100 atoms (starting temperature 3200 to 4000 K) at 70 to 87 K/ps, with its pressure corrected to DFT's, to 45% of their starting temperature, and then to 300 K in a few ps. VASP, in r²SCAN+rVV10 without spin, then relaxed each glass's atoms and volume at 0 K. Springs kept the hot anions from pairing. So fast a quench leaves more disorder than a real glass has, and the composition may really crystallise or unmix.", "cell": "Number 1 of 6. One cell's values scatter about the glass's.", "atoms_in_the_cell": {"Al": 24, "Hf": 7, "O": 62, "Y": 8}, "structure": {"method": "A learned potential's quench, last relaxed in r²SCAN+rVV10 by our DFT code.", "cubic_cell_side_angstrom": 10.745, "positions_angstrom": {"Al": [[10.01, 10.25, 1.97], [8.05, 3.12, 4.53], [4.88, 3.39, 9.35], [2.44, 6.8, 2.49], [10.14, 7.07, 1.53], [0.22, 1.22, 10.47], [4.9, 10.42, 6.46], [8.39, 2.74, 9.31], [5.96, 0.65, 9.51], [10.18, 1.97, 7.38], [5.2, 1.85, 4.35], [1.22, 6.75, 5.99], [6.71, 2.17, 7.11], [1.94, 2.93, 9.02], [1.54, 5.28, 0.59], [8.21, 10.74, 4.14], [0.49, 4.91, 8.29], [3.23, 4.93, 7.07], [5.44, 10.0, 3.54], [4.77, 5.82, 0.72], [5.88, 4.62, 3.31], [7.21, 8.52, 5.63], [0.03, 1.77, 3.93], [2.26, 9.31, 6.63]], "Hf": [[1.73, 4.2, 3.71], [4.04, 8.9, 0.81], [0.67, 8.45, 9.86], [9.82, 9.12, 7.16], [2.21, 1.94, 6.08], [8.62, 6.28, 9.52], [9.42, 6.22, 4.86]], "O": [[7.46, 3.77, 2.98], [8.6, 4.49, 5.41], [0.58, 5.48, 4.93], [0.77, 3.29, 7.64], [9.47, 8.2, 8.92], [4.29, 9.59, 4.86], [10.06, 2.15, 9.34], [5.16, 9.86, 9.89], [8.5, 9.71, 5.56], [3.07, 5.84, 3.77], [3.68, 9.7, 7.58], [10.54, 3.39, 3.06], [0.25, 6.55, 10.63], [0.72, 10.39, 10.0], [1.72, 5.86, 7.43], [2.33, 1.45, 8.0], [4.39, 0.76, 3.1], [1.85, 1.96, 10.52], [6.02, 0.66, 7.67], [0.13, 2.02, 5.69], [10.51, 7.71, 5.79], [5.7, 5.97, 2.19], [1.94, 2.1, 3.85], [8.56, 6.98, 0.64], [1.03, 8.8, 7.79], [4.59, 1.73, 9.95], [9.11, 6.9, 3.06], [5.9, 5.5, 4.81], [8.01, 7.06, 6.07], [10.03, 0.22, 7.49], [4.51, 6.16, 7.02], [8.45, 9.84, 2.65], [3.05, 8.41, 2.61], [4.8, 3.23, 3.25], [6.56, 2.71, 5.43], [1.28, 4.44, 9.82], [3.44, 3.84, 8.44], [0.27, 0.1, 3.28], [3.05, 6.31, 0.89], [9.65, 5.46, 8.04], [6.5, 0.41, 4.35], [8.5, 4.2, 10.35], [6.38, 8.37, 4.1], [6.9, 6.5, 8.62], [1.86, 10.66, 5.64], [2.79, 3.91, 5.67], [2.48, 7.86, 5.65], [9.9, 1.09, 1.11], [4.83, 4.19, 0.14], [8.42, 2.51, 7.49], [7.33, 1.57, 10.07], [3.13, 10.68, 1.05], [5.96, 8.89, 6.77], [8.88, 1.63, 4.0], [2.71, 8.5, 9.96], [10.66, 8.77, 1.21], [2.21, 3.97, 1.73], [4.26, 1.34, 5.81], [6.14, 3.5, 8.14], [5.29, 7.34, 10.74], [0.83, 6.13, 2.22], [5.64, 9.38, 1.91]], "Y": [[2.93, 0.06, 9.51], [7.15, 7.8, 2.07], [5.07, 7.9, 8.57], [4.47, 7.21, 4.88], [2.47, 10.44, 3.53], [3.64, 2.24, 1.43], [6.82, 5.25, 6.74], [8.94, 3.08, 1.55]]}}, "density": {"method": "The volume that VASP's r²SCAN+rVV10 gave after the learned potential's quench.", "known_error": "It was 4% from the measured density (root mean square) in 45 oxide glasses and dense films.", "g_per_cm3": 4.82}, "thermal_conductivity": {"method": "Calculated by the harmonic theory of Allen and Feldman, in r²SCAN+rVV10 without spin, by our plane-wave PAW DFT code. That relaxed the cell's atoms again at its volume, to 0.003 eV/Å, and found its force constants by perturbation theory, at 500 eV and Γ. They were interpolated to 4×4×4 wavevectors, with the long-ranged forces of the Born charges. A mode's diffusivity sums its couplings to the others by the heat flux, and we gave that sum's delta function a Gaussian's standard deviation of 1.3 meV, which is four spacings of the lower half of the modes. The modes have Bose–Einstein statistics, and the structure is frozen at every temperature. Anharmonicity, the long free paths of sound waves, any electrons' heat and a film's interfaces are left out.", "known_error": "It usually reads low, and it failed its check on films. For about 55 bulk oxide glasses at room temperature, it gave a median 0.8 of the measured value, and 0.65 to 1.1 for eight in ten. About a quarter of those were measured as diffusivities, which we multiplied by our own heat capacities. For 19 oxide and nitride films the median was 0.8 too, but that range was 0.5 to 1.6, and it predicted the changes between one laboratory's films no better than assuming none. In–Zn and In–Ga–Zn oxides read 0.45 to 0.75, and no oxide of Hf or Zr could be checked. Other temperatures are nearly unchecked, and the cold values can be much lower still, as Si₃N₄'s was at 100 K.", "at_300_k_w_per_m_k": 0.941, "along_x_y_and_z_at_300_k_w_per_m_k": [0.921, 0.95, 0.952], "by_temperature_w_per_m_k": {"100 K": 0.411, "150 K": 0.604, "200 K": 0.752, "250 K": 0.861, "300 K": 0.941, "400 K": 1.05, "500 K": 1.11, "600 K": 1.14}}, "dielectric_response": {"method": "Perturbation theory in r²SCAN+rVV10 by our DFT code, on a shifted 2×2×2 mesh, with the ions' part from the harmonic modes at Γ. One soft mode can dominate that part in a cell.", "known_error": "These weren't themselves checked against measurements. In 356 oxide cells both constants were a median 2% above those of a method in VASP, whose static constant erred by about 25% against measured oxides. That one was 1.6 to 1.8 times too high for five of nine films with much La or Zr, and only 0.4 to 0.6 of the four highest measured constants, those of Nb₂O₅, SrTa₂O₆, LaLuO₃ and a bismuth borate.", "electronic_dielectric_constant": 3.26, "static_dielectric_constant": 11.1, "mean_born_charges_e": {"Al": 2.76, "Hf": 4.58, "O": -2.06, "Y": 3.72}}, "run_times": ["r²SCAN+rVV10 relaxation, perturbation theory with a field and Allen–Feldman sums in our DFT code (101 atoms): 454 s on 16 vCPUs (AMD EPYC)."]}